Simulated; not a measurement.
{"formula": "Zr2Se3S", "space_group": "Pmn2_1", "property": "refractive index and optical absorption", "method": {"name": "r²SCAN+rVV10 by independent particles, moved to HSE06's gap, without excitons, local fields, phonons or spin–orbit coupling", "program": "dft", "known_error": "In our tests on 54 crystals with direct gaps over 1.2 eV, it missed the refractive index measured below the gap by 3% on average, while Abbe numbers were about a quarter too high, and absorption near the edge was often only half the measured."}, "notes": ["Local fields would lower the index and the absorption most for light polarised perpendicular to its layers. In our tests on four layered semiconductors, that index less the one within the layers was 0.2 to 0.6 too high, so a large birefringence may be half the real one, and a small one many times too small or of the wrong sign.", "The onsets share the error of HSE06's gap. In our tests on 150 semiconductors to which it gave 1 to 4 eV, HSE06 missed the measured gap by 0.3 eV on average, and was up to about 1 eV too narrow in ionic ones."], "caution": "Some of these results are doubtful; see the notes after them.", "values": {"refractive_index_at_long_wavelengths": 3.12, "electronic_permittivity": 9.75, "refractive_index_at_589_nm": 4.13, "refractive_index_at_589_nm_by_polarisation": {"along a": 4.49, "along b": 4.48, "along c": 3.33}, "birefringence_at_long_wavelengths": 0.583, "birefringence_at_589_nm": 1.16, "abbe_number": null, "onset_of_direct_absorption_at_1_per_μm_eV": 1.82, "onset_above_band_gap_eV": 0.64, "onset_of_direct_absorption_at_10_per_μm_eV": 1.98, "direct_absorption_at_589_nm_per_μm": 14, "efficiency_of_an_ideal_solar_cell_0.5_μm_thick_by_direct_absorption_percent": 19.8}, "structure": {"cell": {"a": 3.762, "b": 6.513, "c": 12.418}, "sites": [["Zr", "2a", 0, 0.0804, 0], ["Zr", "2a", 0, 0.4146, 0.4987], ["Se", "2a", 0, 0.4163, 0.1253], ["Se", "2a", 0, 0.7491, 0.8703], ["Se", "2a", 0, 0.75, 0.3713], ["S", "2a", 0, 0.0837, 0.6108]], "relaxed_in": "r²SCAN+rVV10", "starting_structure": "a calculated one from the Open Quantum Materials Database"}, "ground_state": {"method": "r²SCAN+rVV10", "program": "dft", "energy_above_hull_meV_per_atom": 7, "magnetic_order": "none"}, "notes_on_the_results": {"notes": ["Every transition is moved up by 0.37 eV, which makes the least direct gap 1.23 eV, as in HSE06. The band gap in HSE06 is 1.18 eV, and without phonons nothing is absorbed between the two.", "The transition across r²SCAN+rVV10's least direct gap, at Γ, is weak: its Kane energy 2|p|²/m is 0.07 eV, as a mean over polarisations (0.21 along a, 0.00 along b and 0.00 along c). That is summed over the 2 transitions within about 0.03 eV of the lowest. The first transition at that point whose mean Kane energy is 1 eV or more lies 0.61 eV higher.", "Direct absorption that is under 1 per μm, but can still matter in a thick piece, begins at the least direct gap of 1.23 eV.", "Some polarisation reaches 1 per μm at 1.81 eV, and at 1.96 eV all of them do, a spread of 0.15 eV. By axis, it is first reached at 1.81 eV along a, 1.81 eV along b and 1.96 eV along c.", "Up to 8 eV, the mean ε₂, smoothed, has peaks of 20 at 2.6 eV and 11 at 5.4 eV.", "Light of 589 nm lies above the direct gap, so the index there is the real part of a complex one, which we haven't tested and which can change fast with the wavelength. The mean index rises by 0.3375 from 656 to 486 nm, for an Abbe number of 9.3, which doesn't count, since the crystal absorbs at or near those wavelengths.", "Sunlight (AM1.5G) offers 41.1 mA/cm² above the band gap of 1.18 eV, of which a film 500 nm thick on a mirror, with no reflection at its front, absorbs 24.7 by direct transitions. With only the radiative loss of a perfect absorber with that gap, a film's efficiency would be 19.8%.", "Spin–orbit coupling, which is left out, narrows the least direct gap by 0.12 eV, and may move the onsets by as much.", "The remaining notes are on the crystal's structure and ground state.", "At its size, the gap in r²SCAN+rVV10 is typically 20 to 40% too narrow, by our tests, and can be under half the real one."]}, "run_times": {"this_property": ["HSE06 single point (12 atoms, 48 k-points): 31 s on 16 vCPUs (AMD EPYC).", "r²SCAN+rVV10 single point with independent-particle optics, 2 runs (12 atoms, 112 k-points): 63 s (1 k-point for the optics, 39 empty bands) and 18 min (76 empty bands) on 4 vCPUs (AMD EPYC).", "Together these used 86 vCPU-minutes."]}}